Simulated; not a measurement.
{"formula": "CaSnO3", "space_group": "Imma", "property": "Seebeck coefficient against doping and temperature", "of": {"carriers": "holes"}, "method": {"name": "Boltzmann equation at a constant relaxation time, on HSE06's bands with spin–orbit coupling, as our own script fitted them to its levels and r²SCAN's", "program": "The DFT code and BoltzTraP2 26.3.1", "known_error": "In our only tests with gaps over 1 eV in r²SCAN, on three oxides and TiCoSb, whose gaps reach 2.2 eV, it fell short of all 14 measured coefficients, typically by a third."}, "notes": ["BoltzTraP2 interpolated the bands from 200 k-points that symmetry leaves distinct, and misses further points near the edges by about 2 meV.", "Each mass is that of one parabolic band with as many holes and the same conductivity or Seebeck coefficient.", "The values without an axis are for grains of all orientations side by side.", "While one sign of carrier conducts, the coefficient depends on how the relaxation time changes with energy, and not on its length. The second set of values has scattering in proportion to the density of states, which in doped crystals missed measurements by more, nearly always falling short, and sometimes had the wrong sign.", "Doping only moves the Fermi level in the static crystal's bands, which is crude at 10²¹ per cm³. Phonon drag and polarons are left out, and whether the crystal can be so doped or so heated isn't calculated.", "The remaining notes are on the crystal's structure and ground state.", "The gap in r²SCAN is typically 20 to 30% too narrow, by our tests."], "caution": "Some of these results are doubtful; see the notes after them.", "structure": {"cell": {"a": 5.64, "b": 7.916, "c": 5.608}, "sites": [["Ca", "4e", 0, 0.25, 0.4782], ["Sn", "4a", 0, 0, 0], ["O", "4e", 0, 0.25, 0.8907], ["O", "8g", 0.25, 0.0618, 0.25]], "relaxed_in": "r²SCAN", "starting_structure": "a calculated one from the Open Quantum Materials Database"}, "values": {"net_doping_per_cm3": [1e+18, 1e+19, 1e+20, 1e+21], "seebeck_coefficient_microvolt_per_K": {"300 K": [630, 434, 250, 143], "600 K": [790, 592, 396, 219], "900 K": [854, 656, 458, 266]}, "seebeck_coefficient_with_scattering_by_density_of_states_microvolt_per_K": {"300 K": [542, 344, 155, 12], "600 K": [664, 465, 270, 96], "900 K": [743, 545, 348, 161]}, "seebeck_coefficient_by_axis_microvolt_per_K": {"a": {"300 K": [674, 478, 297, 175], "600 K": [822, 623, 427, 238], "900 K": [868, 670, 472, 276]}, "b": {"300 K": [645, 449, 268, 184], "600 K": [853, 655, 460, 282], "900 K": [922, 724, 526, 332]}, "c": {"300 K": [612, 415, 228, 114], "600 K": [755, 557, 362, 187], "900 K": [820, 622, 425, 233]}}, "conductivity_over_relaxation_time_1e18_per_ohm_m_s": {"300 K": [0.016, 0.15, 1.5, 12], "600 K": [0.01, 0.1, 1.0, 9.2], "900 K": [0.0075, 0.075, 0.74, 7.0]}, "conductivity_over_relaxation_time_by_axis_1e18_per_ohm_m_s": {"a": {"300 K": [0.012, 0.12, 1.2, 14], "600 K": [0.011, 0.11, 1.1, 11], "900 K": [0.0091, 0.091, 0.91, 8.8]}, "b": {"300 K": [0.0035, 0.035, 0.34, 3.0], "600 K": [0.0032, 0.032, 0.32, 3.2], "900 K": [0.0032, 0.032, 0.32, 3.2]}, "c": {"300 K": [0.031, 0.31, 2.9, 19], "600 K": [0.017, 0.17, 1.6, 13], "900 K": [0.01, 0.1, 1.0, 9.0]}}, "fermi_level_below_the_valence_band_top_eV": {"300 K": [-0.12, -0.06, 0.01, 0.1], "600 K": [-0.33, -0.21, -0.09, 0.04], "900 K": [-0.57, -0.39, -0.21, -0.03]}, "conductivity_mass_in_electron_masses": {"300 K": [1.8, 1.8, 1.9, 2.4], "600 K": [2.7, 2.7, 2.8, 3.1], "900 K": [3.8, 3.8, 3.8, 4.0]}, "seebeck_mass_in_electron_masses": {"300 K": [2.9, 2.9, 3.1, 5.7], "600 K": [5.0, 5.0, 5.1, 5.6], "900 K": [5.4, 5.5, 5.5, 5.6]}, "highest_power_factor_over_relaxation_time_1e10_W_per_m_K2_s": {"300 K": 24, "600 K": 44, "900 K": 49}, "doping_at_that_power_factor_per_cm3": {"300 K": 1e+21, "600 K": 1e+21, "900 K": 1e+21}, "seebeck_coefficient_at_that_power_factor_microvolt_per_K": {"300 K": 143, "600 K": 219, "900 K": 266}, "gap_of_these_bands_eV": 3.98}, "ground_state": {"method": "r²SCAN", "program": "dft", "energy_above_hull_meV_per_atom": 30, "magnetic_order": "none"}, "notes_on_the_results": {"notes": ["The bands are r²SCAN's, corrected by a fit to HSE06's own levels at 76 k-points. Near the edges the fit misses a point that is left out of it by about 8 meV, on average.", "The bands have a gap of 3.98 eV, against a gap of 3.04 eV in r²SCAN with spin–orbit coupling.", "Within 0.3 eV of their top, the valence bands have maxima at the zone-boundary point k = (0, 1, 0) (one valley), at a point near k = (0, 0.01, 0.3) (2 valleys, 0.10 eV lower), at the zone-boundary point k = (0, 1, 0) (one valley, 0.13 eV lower), at the zone-boundary point k = (0.5, 0, 0.5) (2 valleys, 0.13 eV lower) and further off at other points. Here k is in the reciprocal axes of the conventional cell. Valleys with a barrier of under 15 meV between them count as one.", "The highest power factor is sought among the dopings of 10¹⁷ to 10²¹ per cm³ that give the coefficient the carriers' own sign, and leave the Fermi level within 0.5 eV of the gap. At 300, 600 and 900 K it is still rising at one of those limits.", "The remaining notes are on the crystal's structure and ground state.", "The crystal lies 30 meV per atom above another structure of this formula, a measured one (COD 9015404) in space group Pnma."]}, "run_times": {"this_property": ["r²SCAN+SOC single point with band energies, 4 runs (10 atoms, 4×4×4 k-mesh): from 6 s (bands at 28 k-points) to 41 s (bands at 116 k-points) on 16 vCPUs, summing to 64 s.", "r²SCAN+SOC single point with band energies, 2 runs (10 atoms, 4×4×4 k-mesh): 12 s (bands at 9 k-points) and 13 s (bands at 8 k-points) on 4 vCPUs (Intel Xeon).", "Gaussian-process model of a hybrid's correction to the bands, 4 runs: 1 to 2 s each on 4 vCPUs (Intel Xeon), summing to 7 s.", "HSE06+SOC single point with band energies, 3 runs (10 atoms, 3×3×3 k-mesh, light settings): from 24 s (bands at 20 k-points) to 95 s (bands at 28 k-points) on 16 vCPUs, summing to 2.4 min.", "BoltzTraP2, band interpolation and Boltzmann transport (10 atoms, 10 bands, 200 irreducible k-points): 7 s on 4 vCPUs (Intel Xeon).", "BoltzTraP2, band interpolation and search for valleys (10 atoms, 10 bands, 200 irreducible k-points): 3 s on 4 vCPUs (Intel Xeon).", "Together these used 59 vCPU-minutes."]}}